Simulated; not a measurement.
{"formula": "Ta3B2", "space_group": "P4/mbm", "property": "pair of antisites", "of": {"defect": "B and Ta on each other's sites", "charge": 0}, "method": {"name": "r²SCAN supercell, relaxed in a fixed cell", "program": "dft", "known_error": "It wasn't checked against measurement; in seven tests a larger cell changed it by up to 0.34 eV, and may change it by more where the two atoms aren't neighbours or leave their sites."}, "notes": ["Two nearby atoms of unlike elements, from among B and Ta, were exchanged in a supercell of 60 atoms that repeats every 9.3 Å, and all atoms were relaxed in the fixed cell.", "An element's sites are numbered in the order in which the structure lists them.", "The values leave out spin–orbit coupling."], "values": {"energy_to_exchange_two_nearby_atoms_eV": 9.94}, "structure": {"cell": {"a": 6.183, "c": 3.289}, "sites": [["Ta", "2a", 0, 0, 0], ["Ta", "4h", 0.177, 0.677, 0.5], ["B", "4g", 0.3915, 0.8915, 0]], "relaxed_in": "r²SCAN", "starting_structure": "a calculated one from the Materials Project"}, "ground_state": {"method": "r²SCAN", "program": "dft", "energy_above_hull_meV_per_atom": 0, "magnetic_order": "none"}, "notes_on_the_results": {"notes": ["The cheapest pair that stays exchanged is B–Ta2 (4.11 Å), whose exchange takes 9.94 eV.", "The mean distance to the atoms that were nearest to each site goes from 1.90 to 2.48 Å with Ta on B's site and from 2.46 to 2.39 Å with B on Ta2's site. The distances that shorten by 0.4 Å or more, to under 3.6 Å, are 2 Ta–Ta from 3.82 to 3.09 Å, 1 Ta–Ta from 4.11 to 3.45 Å, 3 B–B from 2.46 to 1.75 Å, 1 B–Ta from 3.29 to 2.66 Å, 2 B–Ta from 4.14 to 2.71 Å, 1 B–B from 3.29 to 1.84 Å and 5 more, which may include new bonds. Besides, 2 B and 1 Ta move by 0.8 to 1.8 Å.", "A learned potential (PET-OMat) gave DFT its first guesses, and found no other low minimum by pushing the atoms around this pair, leaving aside any in which it goes back. Also relaxed: B–Ta1 (3.82 Å), 0.36 eV higher. B–Ta2 (2.45 Å), B–Ta1 (2.51 Å) and B–Ta2 (2.49 Å) don't count, since on relaxing one of the two atoms goes back to its own site. Further pairs were relaxed only with that potential, which puts B–Ta1 (4.14 Å) and B–Ta2 (4.71 Å) higher, though it can misrank them."]}, "run_times": {"this_property": ["The learned potential PET-OMat, relaxations of a supercell with an antisite pair, 2 runs (60 atoms): 28 s (3 defect positions) and 38 s (4 defect positions) on 16 vCPUs.", "r²SCAN relaxation in a fixed cell, 7 runs (60 atoms, 24 k-points): from 2.9 min (5 steps) to 11 min (18 steps) on 16 vCPUs, summing to 52 min.", "r²SCAN single point, 14 runs: from 21 s (10 atoms, 1,080 k-points) to 5.5 min (60 atoms, 24 k-points, spin-polarised) on 16 vCPUs, summing to 36 min.", "r²SCAN single point (10 atoms, 144 k-points): 5 s on 4 vCPUs (AMD EPYC).", "Together these used 24 vCPU-hours.", "Its runs, timed or not, include those on the perfect crystal."]}}